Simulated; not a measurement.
{"formula": "EuHf(SO4)3", "space_group": "R3c", "property": "orbital make-up of the electronic states", "method": {"name": "r²SCAN, with Löwdin's projections of the states", "program": "our DFT code", "known_error": "In our tests on 61 crystals, our DFT code and VASP agreed within 0.05 eV on a centre and 1 point on a share nine times in ten, but another choice of orbitals often changes a share by 10 to 60% of itself, and typically moves a centre by 0.1 eV, or by 0.3 for an early metal's d and 0.7 for a metal's p."}, "notes": ["Our DFT code projects the states on free atoms' orbitals, made orthogonal by Löwdin's method, and our own script averages over energy, so counts and shares are approximate.", "A shell's centre is the mean energy of the middle 80% of its filled states, over all its element's atoms, and its marks are the means around their 10% and 90% points. Its count includes its share of the bonds, so a formally empty shell has one too.", "Energies are from the valence-band top, and states are counted down to −12 eV. A shell may have gaps between its marks, so its centre is a mean and needn't be a level. Weight in a distant band can pull a mark far out, and the centre too.", "The shares of the highest filled and the lowest empty state are means over any states that are degenerate with them. Those within 0.3 eV can differ, since a flatter band nearby can outweigh that state.", "The rest of the states lies in shells that aren't named, such as most elements' outer s, or in no orbital, as between the atoms. Most metals' empty p shells aren't projected on, so their neighbours' counts and shares take in part of that weight.", "The d shell of Eu is wide enough to take in part of the neighbours' states, so its weight in the filled states can be too high.", "These states are calculated without spin–orbit coupling, which would split Eu 4f and Hf 5d, and could mix or swap the make-up of the band edges.", "The remaining notes are on the crystal's structure and ground state.", "r²SCAN can make the volume of a compound of divalent Eu 5% too small.", "Going by its formulas, the lowest mixture of competing phases holds more trivalent Eu than the crystal does. r²SCAN binds that ion too weakly, and so puts the crystal too low against that mixture, by up to about 40 meV per atom.", "r²SCAN puts europium's filled 4f states too high, so the real gap may be much wider than r²SCAN's.", "With spin–orbit coupling a gap in r²SCAN is usually too narrow, so it needn't be nearer the real one than the gap without.", "r²SCAN can choose the wrong magnetic order, or give one to a crystal that really has none."], "caution": "Some of these results are doubtful; see the notes after them.", "values": {"filled_shells": {"Eu 5d": {"electrons_per_atom": 0.7, "centre_eV": -8.53, "lower_mark_eV": -11.3, "upper_mark_eV": -5.5}, "Eu 4f": {"electrons_per_atom": 7.0, "centre_eV": -0.06, "lower_mark_eV": -0.1, "upper_mark_eV": 0.0}, "Hf 5d": {"electrons_per_atom": 1.3, "centre_eV": -8.1, "lower_mark_eV": -11.0, "upper_mark_eV": -5.8}, "S 3p": {"electrons_per_atom": 1.0, "centre_eV": -10.79, "lower_mark_eV": -11.7, "upper_mark_eV": -7.8}, "O 2p": {"electrons_per_atom": 4.5, "centre_eV": -7.45, "lower_mark_eV": -11.0, "upper_mark_eV": -5.3}}, "shares_within_0.3_eV_of_the_valence_band_top_percent": {"Eu 4f": 98}, "shares_within_0.3_eV_of_the_conduction_band_bottom_percent": {"Hf 5d": 75, "O 2p": 12, "S 3p": 4, "Eu 4f": 1, "Eu 5d": 1, "the rest": 7}, "shares_of_the_highest_filled_state_percent": {"Eu 4f": 98, "O 2p": 1, "the rest": 1}, "shares_of_the_lowest_empty_state_percent": {"Hf 5d": 73, "O 2p": 11, "S 3p": 3, "Eu 4f": 2, "Eu 5d": 1, "the rest": 10}, "other_spins_edge_below_the_valence_band_top_eV": 5.0, "other_spins_edge_above_the_conduction_band_bottom_eV": 0.03, "top_and_bottom_have_opposite_spins": false}, "structure": {"cell": {"a": 9.086, "c": 23.346}, "sites": [["Eu", "6a", 0, 0, 0.0005], ["Hf", "6a", 0, 0, 0.2212], ["S", "18b", 0.0878, 0.3679, 0.2884], ["O", "18b", 0.0143, 0.2008, 0.573], ["O", "18b", 0.02, 0.2722, 0.9767], ["O", "18b", 0.0999, 0.2135, 0.2724], ["O", "18b", 0.2165, 0.4518, 0.3358]], "relaxed_in": "r²SCAN", "starting_structure": "a guess, made by putting other elements into another crystal's structure, and relaxing or resizing it with learned potentials"}, "ground_state": {"method": "r²SCAN", "program": "our DFT code", "energy_above_hull_meV_per_atom": 18, "magnetic_order": "ferromagnetic", "kind_of_order_is_decided_in_this_method": false}, "notes_on_the_results": {"notes": ["What a shell has below the lowest energy that is counted, as in the 2s bands of N, O and F, is left out, so its count can be short. That limit may run through a band here, so the marks and centres of S 3p and O 2p may depend on it.", "The remaining notes are on the crystal's structure and ground state.", "The magnetic order is undecided, since the lowest states are too close to rank with confidence.", "The ground state's band edges weren't searched for again with spin–orbit coupling, so its gap with that may be too wide."]}, "run_times": {"this_property": ["Our DFT code, r²SCAN single point with density of states (34 atoms, 4×4×4 k-mesh, 8×8×8 k-mesh for the density of states, spin-polarised): 2.1 min on 16 vCPUs (AMD EPYC)."]}}